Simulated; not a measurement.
{"formula": "Sr2AgGa5", "space_group": "Cmcm", "property": "electric field gradients and quadrupole couplings", "method": {"name": "r²SCAN", "program": "dft", "known_error": "In our tests on 74 crystals, 83 quadrupole couplings of various elements lay typically 10% from the measured ones, and within 25% four times in five, though small ones can be far off."}, "notes": ["The gradients are for atoms at rest. Vzz is the tensor's principal value of largest size. A coupling is the size of eQVzz/h, for the isotope's tabulated quadrupole moment Q (Stone, IAEA, INDC(NDS)-0833, 2021). A site's number counts its element's sites in the structure's order."], "caution": "Some of these results are doubtful; see the notes after them.", "structure": {"cell": {"a": 4.424, "b": 17.413, "c": 9.305}, "sites": [["Sr", "4a", 0, 0, 0], ["Sr", "4c", 0, 0.2027, 0.25], ["Ag", "4c", 0, 0.5595, 0.25], ["Ga", "4c", 0, 0.4093, 0.25], ["Ga", "8f", 0, 0.1885, 0.6083], ["Ga", "8f", 0, 0.3522, 0.515]], "relaxed_in": "r²SCAN", "starting_structure": "a calculated one from the Alexandria database"}, "values": {"sites": {"Sr1": {"Vzz_1e21_V_per_m2": 2.07, "asymmetry": 0.71, "isotope": "87Sr", "quadrupole_coupling_size_MHz": 15.3, "highest_NQR_line_MHz": 2.44}, "Sr2": {"Vzz_1e21_V_per_m2": -2.82, "asymmetry": 0.76, "isotope": "87Sr", "quadrupole_coupling_size_MHz": 20.8, "highest_NQR_line_MHz": 3.29}, "Ag": {"Vzz_1e21_V_per_m2": 14.3, "asymmetry": 0.23}, "Ga1": {"Vzz_1e21_V_per_m2": 6.18, "asymmetry": 0.24, "Vzz_axis": "along a", "isotope": "69Ga", "quadrupole_coupling_size_MHz": 25.6, "highest_NQR_line_MHz": 12.9}, "Ga2": {"Vzz_1e21_V_per_m2": 6.04, "asymmetry": 0.66, "Vzz_axis": "at 88° to its shortest bond (to Ga)", "isotope": "69Ga", "quadrupole_coupling_size_MHz": 25.0, "highest_NQR_line_MHz": 13.4}, "Ga3": {"Vzz_1e21_V_per_m2": 4.75, "asymmetry": 0.14, "Vzz_axis": "at 87° to its shortest bond (to Ga)", "isotope": "69Ga", "quadrupole_coupling_size_MHz": 19.6, "highest_NQR_line_MHz": 9.86}}}, "ground_state": {"method": "r²SCAN", "program": "dft", "energy_above_hull_meV_per_atom": 56, "magnetic_order": "none"}, "notes_on_the_results": {"notes": ["By Löwdin's projections, Ga1's p orbital along the axis of Vzz holds 0.61 electrons, and the two across it 0.73 each on average; Ga2's p orbital along the axis of Vzz holds 0.61 electrons, and the two across it 0.71 each on average; Ga3's p orbital along the axis of Vzz holds 0.69 electrons, and the two across it 0.80 each on average. These counts move charge from anions to cations, so they compare only between sites with like neighbours, and to about 0.03 electron. In our tests an imbalance of under 0.2 electron followed the gradient poorly.", "At Sr1, Sr2 and Ag, a coarser mesh of k-points may change the gradient by up to a quarter, or by 0.04 × 10²¹ V/m² where it is small."]}, "run_times": {"this_property": ["r²SCAN single point with electric field gradients, 2 runs (16 atoms): 13 s (270 k-points) and 34 s (600 k-points) on 16 vCPUs.", "r²SCAN single point (16 atoms, 270 k-points): 18 s on 16 vCPUs (AMD EPYC).", "Together these used 17 vCPU-minutes."]}}